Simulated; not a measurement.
{"formula": "La3MgPt", "space_group": "C2/m", "property": "electric field gradients and quadrupole couplings", "method": {"name": "r²SCAN", "program": "dft", "known_error": "These runs use's own PAW data, which differ from the ground state's."}, "notes": ["The gradients are for atoms at rest. Vzz is the tensor's principal value of largest size. A coupling is the size of eQVzz/h, for the isotope's tabulated quadrupole moment Q (Stone, IAEA, INDC(NDS)-0833, 2021). A site's number counts its element's sites in the structure's order.", "Spin–orbit coupling is left out, which can move the gradients at and beside Pt. In our tests it moved some heavy elements' by next to nothing, and Bi's in Bi₂Se₃ by over half.", "At La1, La2, La3 and Mg, a coarser mesh of k-points may change the gradient by up to a quarter, or by 0.04 × 10²¹ V/m² where it is small.", "We haven't compared a gradient at Pt with measurement, so the known error doesn't cover it."], "caution": "Some of these results are doubtful; see the notes after them.", "structure": {"cell": {"a": 10.319, "b": 7.244, "c": 9.534, "beta": 120.95}, "sites": [["La", "4i", 0.0827, 0, 0.7625], ["La", "4i", 0.2968, 0, 0.1953], ["La", "4i", 0.2974, 0, 0.5877], ["Mg", "4g", 0, 0.3003, 0], ["Pt", "4h", 0, 0.2831, 0.5]], "relaxed_in": "r²SCAN", "starting_structure": "a calculated one from the Alexandria database"}, "values": {"sites": {"La1": {"Vzz_1e21_V_per_m2": -7.68, "asymmetry": 0.78, "isotope": "139La", "quadrupole_coupling_size_MHz": 38.3, "highest_NQR_line_MHz": 7.67}, "La2": {"Vzz_1e21_V_per_m2": -4.89, "asymmetry": 0.74, "isotope": "139La", "quadrupole_coupling_size_MHz": 24.3, "highest_NQR_line_MHz": 4.91}, "La3": {"Vzz_1e21_V_per_m2": 11.5, "asymmetry": 0.94, "isotope": "139La", "quadrupole_coupling_size_MHz": 57.3, "highest_NQR_line_MHz": 11.1}, "Mg": {"Vzz_1e21_V_per_m2": -0.36, "asymmetry": 0.31, "isotope": "25Mg", "quadrupole_coupling_size_MHz": 1.74, "highest_NQR_line_MHz": 0.513}, "Pt": {"Vzz_1e21_V_per_m2": 16.0, "asymmetry": 0.12, "Vzz_axis": "at 43° to its shortest bond (to La)"}}}, "ground_state": {"method": "r²SCAN", "program": "dft", "energy_above_hull_meV_per_atom": 70, "magnetic_order": "none"}, "notes_on_the_results": {"notes": ["By Löwdin's projections in the DFT code, Pt's d orbitals hold 8.92 electrons, and dxy + dx²−y² − (dxz + dyz)/2 − dz² is +0.02, with z along the axis of Vzz. These counts move charge from anions to cations, so they compare only between sites with like neighbours, and to about 0.03 electron. A positive imbalance makes Vzz more positive, but uneven p orbitals, which aren't counted, often outweigh it.", "The gradient at Pt is what is left of large parts that cancel.", "Where the asymmetry is near 1, Vzz's sign and axis say little."]}, "run_times": {"this_property": ["r²SCAN single point with electric field gradients (10 atoms, 1,344 k-points): 94 s on 16 vCPUs (Intel Xeon).", "r²SCAN single point with electric field gradients on a coarser k-mesh as a check (10 atoms, 700 k-points): 6.9 min on 4 vCPUs (Intel Xeon).", "r²SCAN single point (10 atoms, 300 k-points): 24 s on 16 vCPUs (AMD EPYC).", "Together these used 59 vCPU-minutes."]}}